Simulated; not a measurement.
{"series": "surface segregation, as the face changes (dopant: Ge; its sublattice: cation sites; crystal: GaAs; cover: none)", "what_changes": "the face", "about": "These values are gathered from the members' own records, and the series may have further members that aren't given here. A pair of members is compared in the methods that have both. The methods disagree on it if two put it in opposite orders, each by more than any stated margin, and it's otherwise too close to tell if one is within that margin. Signs are counted likewise. A percentage is null where the mean size is within the margin. Agreement between methods doesn't show that they're right.", "quantities": [{"quantity": "the segregation energy from a deep layer to the lowest site in the outermost layer of the atoms that it replaces, with any cover left in place, in eV", "methods_and_checks": ["Plane-wave PAW DFT on slabs in the DFT code, with no zero-point terms. The structures were relaxed with r²SCAN+rVV10, and any other method is a single point on those. This sort of step missed our check against measurements. Against 6 measured segregation enthalpies on Si(001) and Ge(001), r²SCAN+rVV10 was off by 0.29 eV on average (53% of their mean size), and too low in 4. On the same structures the error was 0.30 eV (53%) in HSE06-D3(BJ), 0.26 eV (47%) in rev-vdW-DF2, 0.28 eV (51%) in RPBE. Of 9 differences over 0.3 eV between those cases, r²SCAN+rVV10 had the right sign in 8, and was off by 0.39 eV (72%) on average. The references are all one laboratory's, from growth that may not have reached equilibrium, and no compound was checked. RPBE has no dispersion term, so can put a state that dispersion binds, as it does a large adsorbed molecule, far too high. The methods' agreement is therefore also counted without it. "], "members": [{"member": "(001)-c(4×4)β", "r²SCAN+rVV10": -0.68, "HSE06-D3(BJ)": -0.79, "rev-vdW-DF2": -0.51, "RPBE": -0.5}, {"member": "(001)-β2(2×4)", "note": "Its own record lists a doubt.", "r²SCAN+rVV10": -0.67, "HSE06-D3(BJ)": -0.76, "rev-vdW-DF2": -0.48, "RPBE": -0.48}, {"member": "(110)", "note": "On a finer k-mesh, r²SCAN+rVV10 gives -0.83 eV.", "r²SCAN+rVV10": -0.89, "HSE06-D3(BJ)": -0.98, "rev-vdW-DF2": -0.64, "RPBE": -0.66}, {"member": "(111)A-2×2", "r²SCAN+rVV10": -0.35, "HSE06-D3(BJ)": -0.26, "rev-vdW-DF2": -0.35, "RPBE": -0.43}, {"member": "(111)B-2×2", "note": "Its own record lists a doubt. The program warned of one of its states in rev-vdW-DF2 and RPBE.", "r²SCAN+rVV10": -0.3, "HSE06-D3(BJ)": -0.3, "rev-vdW-DF2": -0.22, "RPBE": -0.34}], "agreement": {"margin": 0.03, "all methods but RPBE": {"on_each_member's_sign": {"agree": 5, "disagree": 0}, "on_each_pair's_order": {"agree": 8, "disagree": 1, "too_close_to_tell": 1}}, "all methods": {"on_each_member's_sign": {"agree": 5, "disagree": 0}, "on_each_pair's_order": {"agree": 8, "disagree": 1, "too_close_to_tell": 1}}, "HSE06-D3(BJ) against r²SCAN+rVV10": {"on_each_member's_sign": {"agree": 5, "disagree": 0}, "on_each_pair's_order": {"agree": 8, "disagree": 1, "too_close_to_tell": 1}, "mean_difference": -0.04, "mean_absolute_difference_as_percent_of_the_mean_size": 13.1, "mean_absolute_difference_in_changes_between_members_as_percent_of_their_mean_size": 32.5}, "rev-vdW-DF2 against r²SCAN+rVV10": {"on_each_member's_sign": {"agree": 5, "disagree": 0}, "on_each_pair's_order": {"agree": 9, "disagree": 0, "too_close_to_tell": 1}, "mean_difference": 0.138, "mean_absolute_difference_as_percent_of_the_mean_size": 23.9, "mean_absolute_difference_in_changes_between_members_as_percent_of_their_mean_size": 40.4}, "RPBE against r²SCAN+rVV10": {"on_each_member's_sign": {"agree": 5, "disagree": 0}, "on_each_pair's_order": {"agree": 9, "disagree": 0, "too_close_to_tell": 1}, "mean_difference": 0.096, "mean_absolute_difference_as_percent_of_the_mean_size": 24.9, "mean_absolute_difference_in_changes_between_members_as_percent_of_their_mean_size": 56.3}}}, {"quantity": "the segregation energy from a deep layer to the lowest site in the second outermost layer of the atoms that it replaces, with any cover left in place, in eV", "methods_and_checks": ["Plane-wave PAW DFT on slabs in the DFT code, with no zero-point terms. The structures were relaxed with r²SCAN+rVV10, and any other method is a single point on those. This sort of step missed our check against measurements. Against 6 measured segregation enthalpies on Si(001) and Ge(001), r²SCAN+rVV10 was off by 0.29 eV on average (53% of their mean size), and too low in 4. On the same structures the error was 0.30 eV (53%) in HSE06-D3(BJ), 0.26 eV (47%) in rev-vdW-DF2, 0.28 eV (51%) in RPBE. Of 9 differences over 0.3 eV between those cases, r²SCAN+rVV10 had the right sign in 8, and was off by 0.39 eV (72%) on average. The references are all one laboratory's, from growth that may not have reached equilibrium, and no compound was checked. RPBE has no dispersion term, so can put a state that dispersion binds, as it does a large adsorbed molecule, far too high. The methods' agreement is therefore also counted without it. "], "members": [{"member": "(001)-c(4×4)β", "r²SCAN+rVV10": -0.23, "HSE06-D3(BJ)": -0.3, "rev-vdW-DF2": -0.13, "RPBE": -0.12}, {"member": "(001)-β2(2×4)", "note": "Its own record lists a doubt.", "r²SCAN+rVV10": -0.27, "HSE06-D3(BJ)": -0.3, "rev-vdW-DF2": -0.15, "RPBE": -0.18}, {"member": "(110)", "note": "The program warned of one of its states in HSE06-D3(BJ).", "r²SCAN+rVV10": -0.26, "HSE06-D3(BJ)": -0.33, "rev-vdW-DF2": -0.13, "RPBE": -0.11}, {"member": "(111)A-2×2", "r²SCAN+rVV10": -0.22, "HSE06-D3(BJ)": -0.27, "rev-vdW-DF2": -0.16, "RPBE": -0.12}, {"member": "(111)B-2×2", "note": "Its own record lists a doubt. The program warned of one of its states in RPBE.", "r²SCAN+rVV10": -0.08, "HSE06-D3(BJ)": -0.05, "rev-vdW-DF2": -0.12, "RPBE": -0.15}], "agreement": {"margin": 0.03, "all methods but RPBE": {"on_each_member's_sign": {"agree": 5, "disagree": 0}, "on_each_pair's_order": {"agree": 1, "disagree": 0, "too_close_to_tell": 9}}, "all methods": {"on_each_member's_sign": {"agree": 5, "disagree": 0}, "on_each_pair's_order": {"agree": 0, "disagree": 1, "too_close_to_tell": 9}}, "HSE06-D3(BJ) against r²SCAN+rVV10": {"on_each_member's_sign": {"agree": 5, "disagree": 0}, "on_each_pair's_order": {"agree": 5, "disagree": 0, "too_close_to_tell": 5}, "mean_difference": -0.038, "mean_absolute_difference_as_percent_of_the_mean_size": 23.6, "mean_absolute_difference_in_changes_between_members_as_percent_of_their_mean_size": 57.1}, "rev-vdW-DF2 against r²SCAN+rVV10": {"on_each_member's_sign": {"agree": 5, "disagree": 0}, "on_each_pair's_order": {"agree": 1, "disagree": 0, "too_close_to_tell": 9}, "mean_difference": 0.074, "mean_absolute_difference_as_percent_of_the_mean_size": 42.5, "mean_absolute_difference_in_changes_between_members_as_percent_of_their_mean_size": 95.2}, "RPBE against r²SCAN+rVV10": {"on_each_member's_sign": {"agree": 5, "disagree": 0}, "on_each_pair's_order": {"agree": 2, "disagree": 1, "too_close_to_tell": 7}, "mean_difference": 0.076, "mean_absolute_difference_as_percent_of_the_mean_size": 49.1, "mean_absolute_difference_in_changes_between_members_as_percent_of_their_mean_size": 109.5}}}]}